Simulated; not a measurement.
{"formula": "Hf2TiNbO", "space_group": "P4/mmm", "property": "plasma frequency and Fermi velocity", "method": {"name": "r²SCAN", "program": "The DFT code and BoltzTraP2 26.3.1", "known_error": "In our tests on 28 metals, its plasma frequencies missed the measured ones by 13% in the median and were mostly too high, most of all in the magnets Fe and FeSn, at 1.7 and 2.6 times the measured."}, "notes": ["BoltzTraP2 interpolated the bands from 231 irreducible k-points. The sums over the Fermi surface are at 300 K, without spin–orbit coupling. The plasma frequency is Drude's, unscreened. All electrons are taken to have one mean free path λ, which isn't calculated. Correlations that make electrons heavier are left out.", "These are the figures of the magnetic order that is given, and can change much with that order."], "caution": "The crystal's structure or ground state is in some doubt; see the notes after the results.", "values": {"plasma_frequency_eV": 4.35, "rms_fermi_velocity_1e5_m_per_s": 4.03, "resistivity_times_mean_free_path_1e-16_ohm_m2": 11.4, "lowest_plasma_frequency_eV": 4.32, "highest_plasma_frequency_eV": 4.37, "resistivity_times_mean_free_path_along_best_axis_1e-16_ohm_m2": 11.1, "resistivity_times_mean_free_path_along_worst_axis_1e-16_ohm_m2": 12.2, "spin_polarisation_of_current_percent": 3}, "structure": {"cell": {"a": 4.507, "c": 4.048}, "sites": [["Hf", "2e", 0, 0.5, 0.5], ["Ti", "1a", 0, 0, 0], ["Nb", "1c", 0.5, 0.5, 0], ["O", "1b", 0, 0, 0.5]], "relaxed_in": "r²SCAN", "starting_structure": "a calculated one from the Alexandria database"}, "ground_state": {"method": "r²SCAN", "program": "dft", "energy_above_hull_meV_per_atom": 93, "magnetic_order": "ferrimagnetic", "kind_of_order_is_decided_in_this_method": false}, "notes_on_the_results": {"notes": ["The plasma frequency is 4.37 eV in the ab plane and 4.32 along c, with a root mean square of 4.35.", "The resistivity times λ is 11.1 × 10⁻¹⁶ Ω m² in the ab plane and 12.2 along c, with a harmonic mean of 11.4.", "The mean plasma frequency is 3.12 eV for the majority spin and 3.04 eV for the minority spin, which add in squares. In these sums the two spins have 0.44 and 0.30 states per eV and atom, with root-mean-square velocities of 3.75 and 4.42 × 10⁵ m/s. With one relaxation time, the current's spin polarisation is 3%, in favour of the majority spin.", "The remaining notes are on the crystal's structure and ground state.", "The magnetic order is undecided, since the lowest states are too close to rank with confidence. DFT often gives a metal weak moments that the real one lacks, so this one's may not be real."]}, "run_times": {"this_property": ["r²SCAN single point with band energies (5 atoms, 1,024 k-points, bands at 96 k-points, spin-polarised): 31 s on 4 vCPUs (Intel Xeon).", "r²SCAN single point with band energies, 2 runs (5 atoms, 1,024 k-points, spin-polarised): 11 s (bands at 231 k-points) and 17 s (bands at 320 k-points) on 16 vCPUs (AMD EPYC).", "BoltzTraP2, band interpolation and Boltzmann transport, 2 runs (5 atoms, 12 bands): 8 s (96 irreducible k-points) and 9 s (231 irreducible k-points) on 4 vCPUs (AMD EPYC).", "Together these used 11 vCPU-minutes."]}}